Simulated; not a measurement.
{"formula": "TiTa3Nb", "space_group": "C2/m", "property": "magnetic ground state among collinear orders", "method": {"name": "r²SCAN", "program": "dft", "known_error": "On metals with no moment on V to Ni or in an f shell in our tests, it told rightly whether a magnet has a net moment or is an antiferromagnet in 4 of 7, gave moments to 7 of 18 that have no magnetic order, and made weak magnets' moments several times too large. Its competing phases and elements may have used any of our builds. Put on one zero, their energies agreed within 0.13 meV per atom in nine of ten, but about one magnetic run in fifty ended in another state."}, "notes": ["The moments are spins alone, and a site's is that within a sphere whose radius is about 0.4 of its atom's shortest bond.", "A label such as Ta1 counts that element's sites, in the structure's order.", "The values with spin–orbit coupling rest on a further run, with no atom moved and the spins started along c. All the others leave it out.", "The polarisation is averaged over about 0.1 eV."], "caution": "Some of these results are doubtful; see the notes after them.", "values": {"magnetic_order": "ferromagnetic", "kind_of_order_is_decided_in_this_method": false, "net_moment_μB_per_formula_unit": 0.41, "magnetisation_T": 0.053, "site_moments_μB": {"Ti": 0.28, "Ta1": 0.04, "Ta2": 0.04, "Nb": -0.05}, "spin_polarisation_at_fermi_level_percent": 5, "with_spin_orbit": {"sizes_of_spin_moments_μB": {"Ti": 0.1}, "net_spin_moment_μB_per_formula_unit": 0.12}, "without_it_on_the_same_k_points": {"sizes_of_spin_moments_μB": {"Ti": 0.2}, "net_spin_moment_μB_per_formula_unit": 0.25}, "list_of_orders": [{"order": "spins opposed in all of the Ti–Ti pairs at 2.78 Å and all at 5.52 Å", "energy_meV_per_magnetic_atom": -0.4}, {"order": "parallel spins", "energy_meV_per_magnetic_atom": 0}, {"order": "no moments", "energy_meV_per_magnetic_atom": 1.5}, {"order": "spins opposed in none of the Ti–Ti pairs at 2.78 Å and all at 5.52 Å", "energy_meV_per_magnetic_atom": 1.6}]}, "structure": {"cell": {"a": 13.553, "b": 4.634, "c": 5.729, "beta": 97.81}, "sites": [["Ti", "4i", 0.0983, 0, 0.4551], ["Ta", "4i", 0.101, 0, 0.9513], ["Ta", "4i", 0.2986, 0, 0.3449], ["Ta", "4i", 0.4989, 0, 0.2534], ["Nb", "4i", 0.3009, 0, 0.8403]], "relaxed_in": "r²SCAN", "starting_structure": "a calculated one from the Alexandria database"}, "ground_state": {"method": "r²SCAN", "program": "dft", "energy_above_hull_meV_per_atom": 39}, "notes_on_the_results": {"notes": ["By their coarse meshes of k-points, the list's energies can be several meV off.", "The magnetic order is undecided, since the lowest states are too close to rank with confidence. One of them has opposed spins and no net moment, and the values are for another. DFT often gives a metal weak moments that the real one lacks, so this one's may not be real.", "No state is clearly lower than this one, of those found from 14 collinear starts. The list's distances and energies, per Ti, are from rougher runs with fewer k-points, on the structure relaxed from parallel spins. With the two compared states relaxed and with the full k-points, the best other state lies 0.1 meV per Ti higher. One rougher run, whose opposed spins are slight within the atomic spheres, ended 2.5 meV per Ti above parallel spins, and isn't counted among the other states.", "Its states at the Fermi level have no value with spin–orbit coupling, since the ground state and the further runs with it and without it don't all have the same net moment, which may or may not be the coupling's doing."]}}